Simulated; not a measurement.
{"formula": "ZnSe", "space_group": "R3m", "property": "elastic stiffness", "method": {"name": "r²SCAN, from the stresses under strains of about 1% with the atoms relaxed, at 0 K", "program": "dft", "known_error": "In our tests of r²SCAN on semiconductors and insulators without moments, the bulk modulus was typically 6% from the measured one (167 crystals), and the shear modulus 4%, mostly too high (57)."}, "notes": ["The constants are the independent ones, in Voigt's notation, with x along a and y in the plane of a and b.", "The first three moduli are a polycrystal's, as Hill's means of Reuss's and Voigt's bounds, and they give the sound speeds and the Debye temperature. The hydrostatic bulk modulus is a single crystal's, in the limit of zero pressure. The minimum conductivity is Cahill's estimate of what vibrations alone would carry in the same solid fully disordered, at high temperature, and isn't the crystal's.", "An elastically stable crystal can still have unstable vibrations.", "The remaining notes are on the crystal's structure and ground state.", "The gap in r²SCAN is typically 20 to 30% too narrow, by our tests."], "structure": {"cell": {"a": 4.003, "c": 39.346}, "sites": [["Zn", "3a", 0, 0, 0], ["Zn", "3a", 0, 0, 0.1668], ["Zn", "3a", 0, 0, 0.4166], ["Zn", "3a", 0, 0, 0.5835], ["Se", "3a", 0, 0, 0.0624], ["Se", "3a", 0, 0, 0.2293], ["Se", "3a", 0, 0, 0.4791], ["Se", "3a", 0, 0, 0.6459]], "relaxed_in": "r²SCAN", "starting_structure": "a calculated one from the Alexandria database"}, "values": {"bulk_modulus_GPa": 65.0, "shear_modulus_GPa": 29.8, "young_modulus_GPa": 77.5, "poisson_ratio": 0.3, "elastically_stable": true, "elastic_constants_GPa": {"C11": 109, "C12": 48.1, "C13": 37.1, "C33": 124, "C44": 25.4, "C14": -5.2}, "density_g_per_cm3": 5.27, "hydrostatic_bulk_modulus_GPa": 65.0, "bulk_modulus_bounds_GPa": [65.0, 65.0], "shear_modulus_bounds_GPa": [28.8, 30.8], "universal_anisotropy_index": 0.35, "bulk_over_shear_modulus": 2.18, "young_moduli_along_x_y_z_GPa": [81.5, 81.5, 106], "linear_compressibilities_along_x_y_z_per_TPa": [5.2, 5.2, 4.97], "longitudinal_sound_speed_km_per_s": 4.46, "transverse_sound_speed_km_per_s": 2.38, "mean_sound_speed_km_per_s": 2.66, "debye_temperature_K": 279, "minimum_lattice_thermal_conductivity_W_per_m_K": 0.64}, "measured": ["Measured on ZnSe (F-43m): Debye temperature 273 K.", "Measured on ZnSe (sphalerite, F-43m): Debye temperature 278 K (0 K).", "Measured on ZnSe (F-43m): Debye temperature 289 K (calorimetric, low-temperature heat capacity).", "Measured on ZnSe (sphalerite, F-43m): Poisson's ratio 0.28 (CVD material).", "Measured on ZnSe (F-43m): Poisson's ratio 0.29.", "Measured on ZnSe (zinc blende, F-43m): Young's modulus 67.3 GPa.", "Measured on ZnSe (F-43m): Young's modulus 66 GPa (single crystal).", "Measured on ZnSe (F-43m): Young's modulus 70.3 GPa (polycrystal, CVD material).", "Measured on ZnSe (zincblende, F-43m): bulk modulus 62.4 GPa.", "Measured on ZnSe (F-43m): bulk modulus 61.8 GPa.", "Measured on ZnSe (F-43m): bulk modulus 59 GPa (polycrystal, 298 K).", "Measured on ZnSe (F-43m): density 5.27 g/cm³ (300 K).", "Measured on ZnSe (F-43m): density 5.3 g/cm³ (polycrystal, hot-pressed).", "Measured on ZnSe (phase not stated): density 5.28 g/cm³ (4 K).", "Measured on ZnSe (F-43m): longitudinal speed of sound 4.37 km/s.", "Measured on ZnSe (F-43m): longitudinal speed of sound 4.58 km/s.", "Measured on ZnSe (F-43m): shear modulus 28.5 GPa (polycrystal).", "Measured on ZnSe (F-43m): shear modulus 29.1 GPa.", "Measured on ZnSe (F-43m): transverse speed of sound 2.46 km/s."], "ground_state": {"method": "r²SCAN", "program": "dft", "energy_above_hull_meV_per_atom": 0, "magnetic_order": "none"}, "run_times": {"this_property": ["r²SCAN relaxation in a fixed cell for the elastic constants, 4 runs (8 atoms, 98 k-points): from 9 s (3 steps) to 11 s (4 steps) on 16 vCPUs (AMD EPYC), summing to 42 s."]}}